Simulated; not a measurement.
{"formula": "Ba4In6Bi7", "space_group": "Im-3m", "property": "relaxed structure and formation energy", "method": {"name": "r²SCAN+rVV10", "program": "our DFT code"}, "notes": ["A learned potential took the relaxation's first steps, and DFT finished it. No distortion of lower symmetry was looked for, except any that an order of spins or orbitals brings, so the crystal may be unstable against one.", "The hull is built from a list of measured and predicted phases of these elements, in the same method. Most of those were relaxed by a learned potential and then loosely by DFT, which in a few left the potential's cell as it was.", "Without spin–orbit coupling, which lowers free atoms of Tl, Pb, Bi and Po, the cohesive energy is too high.", "A label such as Bi1 counts that element's sites, in the structure's order.", "The formation energy is relative to bcc Ba, fcc In and rhombohedral Bi.", "Our list of phases has no other structure of this formula, so none was compared."], "values": {"formation_energy_eV_per_atom": -0.558, "energy_above_hull_meV_per_atom": 54, "cohesive_energy_eV_per_atom": 3.06, "band_gap_eV": 0.0, "states_at_fermi_level_per_eV_per_atom": null, "unenhanced_sommerfeld_coefficient_mJ_per_K2_per_mol_of_atoms": null, "density_g_per_cm3": 7.91, "volume_Å3_per_atom": 33.37, "magnetic_order": "none", "formation_energy_with_spin_orbit_eV_per_atom": -0.547, "band_gap_with_spin_orbit_eV": 0.0, "states_at_fermi_level_with_spin_orbit_per_eV_per_atom": 0.31, "dimensions_of_bonding": 3, "is_polar": false, "nearest_neighbours_Å": {"In–Bi": 3.2, "Ba–Bi": 3.69}, "neighbours": {"Ba": "6 Bi at 3.69 Å and 6 In at 3.76 Å [distorted cuboctahedron]", "In": "5 Bi (4 at 3.20 and 1 at 3.36 Å), 1 In at 3.72 Å and 4 Ba at 3.76 Å", "Bi1": "6 In at 3.36 Å [octahedron]", "Bi2": "4 In at 3.20 Å, 4 Bi at 3.69 Å and 4 Ba at 3.69 Å [distorted cuboctahedron]"}, "lowest_mixture_of_other_formulas": [{"formula": "BaIn2Bi2", "space_group": "P2_1/m", "share_of_atoms": 0.809, "formation_energy_eV_per_atom": -0.538, "structure_is_by_analogy": true}, {"formula": "Ba5In2Bi6", "space_group": "Pbam", "share_of_atoms": 0.191, "formation_energy_eV_per_atom": -0.927, "structure_is_by_analogy": true}], "energy_above_that_mixture_meV_per_atom": 54}, "structure": {"cell": {"a": 10.429}, "sites": [["Ba", "8c", 0.25, 0.25, 0.25], ["In", "12e", 0.3218, 0, 0], ["Bi", "2a", 0, 0, 0], ["Bi", "12d", 0.25, 0, 0.5]], "relaxed_in": "r²SCAN+rVV10", "before_relaxation": {"source": "a calculated one from the Alexandria database", "space_group": "Im-3m", "cell": {"a": 10.577}, "sites": [["Ba", "8c", 0.25, 0.25, 0.25], ["In", "12e", 0.321, 0, 0], ["Bi", "2a", 0, 0, 0], ["Bi", "12d", 0.25, 0, 0.5]]}}, "notes_on_the_results": {"notes": ["The values with spin–orbit coupling rest on a further run, with no atom moved. All the others leave it out. In our tests on six compounds, our DFT code and VASP differed by 0.01 eV per atom on average in the coupling's effect on the formation energy. The coupling's change in the states at the Fermi level is only rough, above all near a band's edge, since its tetrahedra aren't corrected for the bands' curvature.", "The relaxed crystal is itself among the listed phases, one from Alexandria.", "No moments survive from a start with parallel spins.", "No value is given for the states at the Fermi level or the Sommerfeld coefficient, since the k-mesh may be too coarse for them."], "on_the_method": {"known_error": "On compounds with a large volume per atom in our tests, it missed measured formation enthalpies by 0.06 eV per atom and volumes by 1.7% on average. Its competing phases and elements may have used any of our builds. Put on one zero, their energies agreed within 0.13 meV per atom in nine of ten, but about one magnetic run in fifty ended in another state."}}, "run_times": {"relaxation_and_ground_state": ["The learned potential PET-MAD, first guess at the structure, which DFT may not use (17 atoms): 15 s on 4 vCPUs (AMD EPYC).", "Our DFT code, r²SCAN+rVV10 single point, 2 runs (17 atoms): 11 s (4×4×4 k-mesh, light settings) and 17 s (3×3×3 k-mesh, spin-polarised) on 4 vCPUs (AMD EPYC).", "Our DFT code, r²SCAN+rVV10 single point (17 atoms, 4×4×4 k-mesh, spin-polarised, light settings): 9 s on 16 vCPUs (AMD EPYC).", "Our DFT code, r²SCAN+rVV10 relaxation, 3 runs (17 atoms): from 8 s (4×4×4 k-mesh, 2 steps) to 11 s (4×4×4 k-mesh, 5 steps) on 16 vCPUs, summing to 28 s.", "Our DFT code, r²SCAN+rVV10 single point with band energies (17 atoms, 5×5×5 k-mesh, bands at 29 k-points): 14 s on 16 vCPUs (AMD EPYC).", "Our DFT code, r²SCAN+rVV10 single point with density of states (17 atoms, 32 k-points, 256-point k-mesh for the density of states): 11 s on 16 vCPUs (AMD EPYC).", "Our DFT code, r²SCAN+rVV10+SOC single point with density of states (17 atoms, 32 k-points, 256-point k-mesh for the density of states): 22 s on 16 vCPUs (AMD EPYC).", "Together these used 25 vCPU-minutes."]}}